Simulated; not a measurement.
{"formula": "Ca2La2Pd3", "space_group": "R-3m", "property": "orbital make-up of the electronic states", "method": {"name": "r²SCAN, with Löwdin's projections of the states", "program": "our DFT code", "known_error": "In our tests on 61 crystals, our DFT code and VASP agreed within 0.05 eV on a centre and 1 point on a share nine times in ten, but another choice of orbitals often changes a share by 10 to 60% of itself, and typically moves a centre by 0.1 eV, or by 0.3 for an early metal's d and 0.7 for a metal's p."}, "notes": ["Our DFT code projects the states on free atoms' orbitals, made orthogonal by Löwdin's method, and our own script averages over energy, so counts and shares are approximate.", "A shell's centre is the mean energy of the middle 80% of its filled states, over all its element's atoms, and its marks are the means around their 10% and 90% points. Its count includes its share of the bonds, so a formally empty shell has one too.", "Energies are from the Fermi level, and states are counted down to −12 eV, or −17 for La 5d. A shell may have gaps between its marks, so its centre is a mean and needn't be a level. Weight in a distant band can pull a mark far out, and the centre too.", "Densities of states are of both spins, and are converged to about 5%, except beside narrow peaks and in dips. Those at the Fermi level are averaged over about 0.1 eV, so beside a steep edge they take in its tail.", "The rest of the states lies in shells that aren't named, such as most elements' outer s, or in no orbital, as between the atoms. Most metals' empty p shells aren't projected on, so their neighbours' counts and shares take in part of that weight.", "The empty d shell of Ca is projected on for the shares, and not for the counts.", "The d shells of Ca and La are wide enough to take in part of the neighbours' states, so their weight in the filled states and at the Fermi level can be too high.", "The f shell of La is empty in the free atom, so its count is mixed in from other states, and its weight in the filled states and at the Fermi level depends much on the projection."], "structure": {"cell": {"a": 5.101, "c": 24.583}, "sites": [["Ca", "6c", 0, 0, 0.1279], ["La", "6c", 0, 0, 0.3784], ["Pd", "3a", 0, 0, 0], ["Pd", "6c", 0, 0, 0.2541]], "relaxed_in": "r²SCAN", "starting_structure": "a calculated one from the Alexandria database"}, "values": {"filled_shells": {"La 5d": {"electrons_per_atom": 2.3, "centre_eV": -2.18, "lower_mark_eV": -3.9, "upper_mark_eV": -0.2}, "La 4f": {"electrons_per_atom": 0.2, "centre_eV": -2.33, "lower_mark_eV": -3.7, "upper_mark_eV": -0.2}, "Pd 4d": {"electrons_per_atom": 9.4, "centre_eV": -3.24, "lower_mark_eV": -3.8, "upper_mark_eV": -2.5}}, "states_at_the_fermi_level_per_eV_per_atom": 0.71, "mean_states_per_eV_per_atom_in_ranges_from_the_fermi_level": {"−1.5 to 0 eV": 0.41, "−0.3 to 0 eV": 0.7, "0 to 0.3 eV": 0.61, "0 to 1.5 eV": 0.92}, "shares_at_the_fermi_level_percent": {"La 5d": 41, "Ca 3d": 19, "Pd 4d": 8, "La 4f": 4, "the rest": 29}, "states_at_the_fermi_level_per_eV_per_atom_of_its_element": {"Ca 3d": 0.47, "La 5d": 1.0, "La 4f": 0.1, "Pd 4d": 0.12}}, "ground_state": {"method": "r²SCAN", "program": "our DFT code", "energy_above_hull_meV_per_atom": 63, "magnetic_order": "none"}, "notes_on_the_results": {"notes": ["Within 1.5 eV of the Fermi level the density of states, per eV and atom and averaged over about 0.1 eV, is highest (1.49) at +1.05 eV. Within 1.5 eV of the Fermi level it is lowest (0.14) at −1.25 eV."]}, "run_times": {"this_property": ["Our DFT code, r²SCAN single point with density of states, 2 runs (7 atoms, 8×8×8 k-mesh, 15×15×15 k-mesh for the density of states): 24 s each on 16 vCPUs (AMD EPYC).", "Of these, the runs added for the analysis of the shells (methods run: r²SCAN) used 6.4 vCPU-minutes.", "Of these, the runs added for the analysis of the Fermi level (methods run: r²SCAN) used 6.4 vCPU-minutes.", "A calculation may also rest on runs that weren't added for it."]}}